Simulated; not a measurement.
{"formula": "MgCr2SnSe6", "space_group": "R3", "property": "Mössbauer parameters", "of": {"nucleus": "119Sn"}, "method": {"name": "r²SCAN", "program": "dft", "known_error": "In our tests its isomer shifts missed 27 measured ones by 0.12 mm/s on average, and its splittings were typically a quarter off, and too large for tin(II)."}, "notes": ["The parameters are for atoms at rest. Velocities are for the γ ray of 23.87 keV. The splitting has the sign of eQVzz, for the excited level's tabulated quadrupole moment Q of −132 mb (Stone, IAEA, INDC(NDS)-0833, 2021).", "The hyperfine field rests on the calculated magnetic order, leaves out its orbital and dipolar parts, and isn't given as a value. At Sb in Pd₂MnSb it was 15% too large (Phys. Rev. C 13, OSTI 7362589).", "The isomer shift is against CaSnO₃ or SnO₂, from the density at the nucleus by a straight line that is fitted to the measured shifts of 27 sites. How well it ranks similar crystals hasn't been tested.", "Spin–orbit coupling is left out, which can move the gradients at and beside Sn. In our tests it moved some heavy elements' by next to nothing, and Bi's in Bi₂Se₃ by over half.", "The gradients are those of the magnetic state, whose order, uneven filling of the orbitals or slight distortion can give a site a gradient or an asymmetry that the structure's symmetry forbids.", "The remaining notes are on the crystal's structure and ground state.", "With spin–orbit coupling a gap in r²SCAN is usually too narrow, so it needn't be nearer the real one than the gap without.", "r²SCAN can choose the wrong magnetic order, or give one to a crystal that really has none."], "caution": "The crystal's structure or ground state is in some doubt; see the notes after the results.", "structure": {"cell": {"a": 6.59, "c": 17.684}, "sites": [["Mg", "3a", 0, 0, 0], ["Cr", "3a", 0, 0, 0.2018], ["Cr", "3a", 0, 0, 0.7013], ["Sn", "3a", 0, 0, 0.5048], ["Se", "9b", 0.0403, 0.3481, 0.2746], ["Se", "9b", 0.0426, 0.6879, 0.7731]], "relaxed_in": "r²SCAN", "starting_structure": "a calculated one from the Alexandria database"}, "values": {"sites": {"Sn": {"isomer_shift_mm_per_s": 1.58, "quadrupole_splitting_mm_per_s": -0.19, "Vzz_1e21_V_per_m2": 2.3, "asymmetry": 0, "Vzz_axis": "along c", "contact_hyperfine_field_T": null}}}, "ground_state": {"method": "r²SCAN", "program": "dft", "energy_above_hull_meV_per_atom": 82, "magnetic_order": "ferromagnetic"}, "notes_on_the_results": {"notes": ["At Sn the calculation gives a contact hyperfine field of +36.5 T, counted as positive along the crystal's net spin moment.", "By Löwdin's projections, Sn's valence shell holds 1.29 s and 2.02 p electrons, of which the p orbital along the axis of Vzz holds 0.66 electrons, and the two across it 0.68 each on average. These counts move charge from anions to cations, so they compare only between sites with like neighbours, and to about 0.03 electron. In our tests an imbalance of under 0.2 electron followed the gradient poorly. In a few test crystals an s electron was worth about +3.6 mm/s of shift, and a p electron −0.4.", "The remaining notes are on the crystal's structure and ground state.", "Without a U, the gap in r²SCAN of a compound with moments on an open d shell can be several times too narrow."]}, "run_times": {"this_property": ["r²SCAN single point with electric field gradients (10 atoms, 256 k-points, spin-polarised): 29 s on 16 vCPUs (AMD EPYC).", "r²SCAN single point (10 atoms, 256 k-points, spin-polarised): 32 s on 16 vCPUs (AMD EPYC).", "Together these used 16 vCPU-minutes."]}}